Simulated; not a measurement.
{"formula": "Fr2Mg3F8", "space_group": "C2/m", "property": "refractive index and optical absorption", "method": {"name": "r²SCAN by independent particles, moved to HSE06's gap, without excitons, local fields, phonons or spin–orbit coupling", "program": "dft", "known_error": "In our tests on 54 crystals with direct gaps over 1.2 eV, it missed the refractive index measured below the gap by 3% on average, while Abbe numbers were about a quarter too high, and absorption near the edge was often only half the measured."}, "notes": ["The onsets rest on HSE06's gap, which is too narrow in such halides, and leave out excitons, which lower a real edge and so take back part of that error. In our tests on five, that gap lay from 1.5 eV under the measured edge of absorption to 0.3 above it.", "The remaining notes are on the crystal's structure and ground state.", "Nearly all the compounds of Fr from which the hull is built are copies of like elements' compounds, so a missing competing phase is likelier than usual.", "The gap of a halide in r²SCAN is typically 25 to 35% too narrow, by our tests.", "With spin–orbit coupling a gap in r²SCAN is usually too narrow, so it needn't be nearer the real one than the gap without."], "caution": "Some of these results are doubtful; see the notes after them.", "structure": {"cell": {"a": 14.317, "b": 6.283, "c": 5.353, "beta": 108.61}, "sites": [["Fr", "4i", 0.2764, 0, 0.8102], ["Mg", "2a", 0, 0, 0], ["Mg", "4h", 0, 0.2574, 0.5], ["F", "4i", 0.0759, 0, 0.396], ["F", "4i", 0.4128, 0, 0.517], ["F", "8j", 0.0746, 0.2155, 0.8752]], "relaxed_in": "r²SCAN", "starting_structure": "a guess, made by putting other elements into another crystal's structure, with its cell estimated from like compounds, by learned potentials and a fit to DFT's volumes"}, "values": {"refractive_index_at_long_wavelengths": 1.46, "electronic_permittivity": 2.14, "refractive_index_at_589_nm": 1.47, "refractive_index_at_589_nm_by_polarisation": {"nearly perpendicular to the bc plane": 1.46, "at 5° from c": 1.47, "along b": 1.48}, "birefringence_at_long_wavelengths": 0.013, "birefringence_at_589_nm": 0.013, "abbe_number": 87, "onset_of_direct_absorption_at_1_per_μm_eV": 7.53, "onset_above_band_gap_eV": 0.21, "onset_of_direct_absorption_at_10_per_μm_eV": 9.27, "direct_absorption_at_589_nm_per_μm": 0, "efficiency_of_an_ideal_solar_cell_0.5_μm_thick_by_direct_absorption_percent": 0.0}, "ground_state": {"method": "r²SCAN", "program": "dft", "energy_above_hull_meV_per_atom": 48, "magnetic_order": "none"}, "notes_on_the_results": {"notes": ["Every transition is moved up by 1.11 eV, which makes the least direct gap 7.35 eV, as in HSE06. The band gap in HSE06 is 7.31 eV, and without phonons nothing is absorbed between the two.", "The transition across r²SCAN's least direct gap, at Γ, is allowed: its Kane energy 2|p|²/m is 1.21 eV, as a mean over polarisations.", "Some polarisation reaches 1 per μm at 7.37 eV, and at 7.72 eV all of them do, a spread of 0.36 eV. The first polarisation lies perpendicular to the bc plane and the last at 7° from c, 83° apart.", "Up to 14 eV, the mean ε₂, smoothed by 0.1 eV, has a peak of 2.4 at 13.0 eV.", "Spin–orbit coupling, which is left out, narrows the least direct gap by 0.31 eV, and may move the onsets by as much."]}, "run_times": {"this_property": ["HSE06 single point with band energies (13 atoms, 30 k-points, bands at 5 k-points): 9 s on 16 vCPUs (AMD EPYC).", "r²SCAN single point with independent-particle optics, 2 runs (13 atoms, 75 k-points): 26 s (1 k-point for the optics, 31 empty bands) and 6.8 min (50 empty bands, k·p interpolation between the k-points) on 4 vCPUs (Intel Xeon).", "Together these used 32 vCPU-minutes."]}}